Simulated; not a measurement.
{"formula": "CuAs", "space_group": "P6_3/mmc", "property": "Bader charges", "method": {"name": "r²SCAN, with Bader's analysis of the density", "program": "our DFT code", "known_error": "In our tests on over 100 crystals, our DFT code's and VASP's mean charges of an element differed by 0.01 e in the median, and by about 0.3 e at most, in perchlorates, where our DFT code's match a calculation with all the electrons."}, "notes": ["A Bader charge is not an oxidation state: in a salt it's usually smaller, and in an alloy it also counts how the atoms share the space.", "Our own script averages the atoms' charges, and gives any maximum of the density on a bond between two like atoms of a non-metal or metalloid to those atoms.", "Electrons between the atoms, as in an electride, count as an atom's unless the density has a maximum there."], "values": {"mean_charges_e": {"Cu": 0.22, "As": -0.22}, "mean_basin_volumes_Å3": {"Cu": 11.8, "As": 19.8}}, "structure": {"cell": {"a": 3.831, "c": 4.968}, "sites": [["Cu", "2a", 0, 0, 0], ["As", "2c", "1/3", "2/3", 0.25]], "relaxed_in": "r²SCAN", "starting_structure": "a calculated one from the Materials Project"}, "ground_state": {"method": "r²SCAN", "program": "our DFT code", "energy_above_hull_meV_per_atom": 62, "magnetic_order": "none"}, "run_times": {"this_property": ["Our DFT code, r²SCAN single point with Bader charges (4 atoms, 4,046 k-points): 18 s on 4 vCPUs (AMD EPYC)."]}}